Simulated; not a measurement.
{"formula": "AgMgVO4", "space_group": "Pnma", "property": "electric field gradients and quadrupole couplings", "method": {"name": "r²SCAN", "program": "dft", "known_error": "In our tests on 74 crystals, 83 quadrupole couplings of various elements lay typically 10% from the measured ones, and within 25% four times in five, though small ones can be far off."}, "notes": ["The gradients are for atoms at rest. Vzz is the tensor's principal value of largest size. A coupling is the size of eQVzz/h, for the isotope's tabulated quadrupole moment Q (Stone, IAEA, INDC(NDS)-0833, 2021). A site's number counts its element's sites in the structure's order.", "The remaining notes are on the crystal's structure and ground state.", "r²SCAN puts Cu's and Ag's filled d levels too high, so such a compound's gap is typically 0.8 to 1.5 eV too narrow, and can close."], "caution": "Some of these results are doubtful; see the notes after them.", "structure": {"cell": {"a": 9.408, "b": 6.705, "c": 5.315}, "sites": [["Ag", "4c", 0.1507, 0.25, 0.4973], ["Mg", "4a", 0, 0, 0], ["V", "4c", 0.3218, 0.25, 0.023], ["O", "4c", 0.1348, 0.25, 0.0584], ["O", "4c", 0.3841, 0.25, 0.7141], ["O", "8d", 0.1144, 0.5516, 0.6833]], "relaxed_in": "r²SCAN", "starting_structure": "a calculated one from the Materials Project"}, "values": {"sites": {"Ag": {"Vzz_1e21_V_per_m2": 8.39, "asymmetry": 0.25}, "Mg": {"Vzz_1e21_V_per_m2": 2.09, "asymmetry": 0.68, "isotope": "25Mg", "quadrupole_coupling_size_MHz": 10.1, "highest_NQR_line_MHz": 2.81}, "V": {"Vzz_1e21_V_per_m2": -2.91, "asymmetry": 0.86, "Vzz_axis": "towards a neighbouring O", "isotope": "51V", "quadrupole_coupling_size_MHz": 3.66, "highest_NQR_line_MHz": 0.721}, "O1": {"Vzz_1e21_V_per_m2": -1.78, "asymmetry": 0.96, "isotope": "17O", "quadrupole_coupling_size_MHz": 1.1, "highest_NQR_line_MHz": 0.293}, "O2": {"Vzz_1e21_V_per_m2": 1.45, "asymmetry": 0.98, "isotope": "17O", "quadrupole_coupling_size_MHz": 0.898, "highest_NQR_line_MHz": 0.238}, "O3": {"Vzz_1e21_V_per_m2": 1.75, "asymmetry": 0.95, "isotope": "17O", "quadrupole_coupling_size_MHz": 1.08, "highest_NQR_line_MHz": 0.289}}}, "ground_state": {"method": "r²SCAN", "program": "dft", "energy_above_hull_meV_per_atom": 11, "magnetic_order": "none"}, "notes_on_the_results": {"notes": ["By Löwdin's projections, V's d orbitals hold 3.29 electrons, and dxy + dx²−y² − (dxz + dyz)/2 − dz² is −0.04, with z along the axis of Vzz. These counts move charge from anions to cations, so they compare only between sites with like neighbours, and to about 0.03 electron. A positive imbalance makes Vzz more positive, but uneven p orbitals, which aren't counted, often outweigh it.", "Where the asymmetry is near 1, Vzz's sign and axis say little."]}, "run_times": {"this_property": ["r²SCAN single point with electric field gradients (28 atoms, 120 k-points): 9 s on 16 vCPUs (AMD EPYC).", "r²SCAN single point (28 atoms, 120 k-points): 18 s on 16 vCPUs (AMD EPYC).", "Together these used 7.2 vCPU-minutes."]}}